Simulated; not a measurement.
{"step": "COH* → CO* + H*", "face": "Co(0001)", "about": "Part of a network of reactions for the thermal atomic layer deposition of Co on itself. The slab was cut from the crystal at rev-vdW-DF2's lattice (a = 2.478, c = 4.003 Å), and is 6.0 Å thick, with its lowest 50% of atoms held. It's a magnet in rev-vdW-DF2, with up to 1.7 μB on an atom, and the learned potentials that proposed its structures take no spin. In rev-vdW-DF2's tests of this slab with Cl, CO and an adatom, a finer k-mesh than the energies' moved an energy of adsorption by up to 0.02 eV (1.2%), a wider cell (where the site was the same) by 0.01 eV (0.7%), and more held layers by 0.02 eV (0.9%), where the percentages are of those energies' mean size. r²SCAN+rVV10 makes the clean slab a stronger magnet than rev-vdW-DF2 does (1.80 μB an atom against 1.67), and can stand apart on it: counted from CH₄ and H₂, it puts a C atom 0.67 eV higher, against at most 0.13 on the pure metals without spin.", "method": "Plane-wave PAW DFT in our DFT code. rev-vdW-DF2 made the structures and vibrations, from starts that learned potentials proposed, and r²SCAN+rVV10, optB88-vdW and RPBE are single points on those structures. optB88-vdW is close kin to rev-vdW-DF2, so their agreement shows little, and RPBE has no dispersion, so it binds large fragments too weakly. A star marks what is adsorbed. Each fragment is alone in its cell on a clean face, where a film that grows is crowded and rough. Energies are electronic, with no zero-point energy unless they say so. The slab is Co64, with its lowest 32 atoms held, in a cell of 0.85 nm² by 22.5 Å, with a dipole correction. Its k-mesh is 2×2 shifted for structures and 3×3 shifted for energies, which are extrapolated from a Gaussian smearing of 0.2 eV. Each energy had a search for lower electronic states. rev-vdW-DF2's also tested for a magnet, and the other methods have spin only where it found one. Wavenumbers are with the slab held still, so by the reduced mass the stretch of a bond to one of its atoms is too low, by up to about half where that atom is much the lighter. Reactants and products are each at their lowest found, and apart, from runs that aren't among those timed here. Atoms count as bonded within 1.22 times the sum of their covalent radii plus 0.1 Å, and hollows of different stacking aren't told apart.", "search": "The learned potential PET-MAD began 18 scans and 40 guesses with the bonds half made, and refined the lowest, which it also tried at 24 other places. Another learned potential climbed from 32 copies of the lowest tops. DFT tried 4 of the lowest paths, and a lower one may exist. Moves between sites and conformers are taken to be faster than the step. One calculator jumped between all these structures, which is the likely cause of any warning on its trajectory's energy.", "known_errors": ["Against 15 barriers of small molecules on Ru, Rh, Ir and NiAl, derived from measurements (three are those of functionals that match molecular beams, one of them RPBE), the mean absolute error was 0.41 eV (46% of the mean size) in rev-vdW-DF2, 0.50 (55%) in r²SCAN+rVV10, 0.35 (39%) in optB88-vdW and 0.16 (18%) in RPBE. On average rev-vdW-DF2 put the 7 from the gas 0.56 eV (77%) too low, the 5 splittings on the surface 0.29 eV (31%) too low and the 3 recombinations 0.28 eV (22%) too high. In rev-vdW-DF2, 29 differences between them of over 0.2 eV (0.87 on average) were 58% off, and 86% had the right sign. So rev-vdW-DF2 missed our pass mark (0.2 eV and 25%, with differences under 50% off and 85% right in sign). RPBE met it. Trends between faces are barely tested. No measured case had a halogen, a precursor or a large ligand, or was on Mo or a silicide.", "A random 162 steps were searched again on PET-MAD alone, about three times as hard and from another seed. In rev-vdW-DF2 its top was over 0.1 eV lower (about 14% of a typical barrier) in 24, and that much higher in 11. Only 10 of the lower ones were converged saddles that lead to the products, and those were at most 0.5 eV lower.", "As a test of the program alone, VASP made r²SCAN+rVV10 single points on the same structures for 1099 steps of smaller fragments without spin. Its barriers differed from our DFT code's by a mean 0.004 eV (0.6% of their mean size), and by at most 0.03."], "outcome": "The top is a saddle that was converged on DFT's forces, with a negative curvature along its mode. DFT relaxations from its two sides gave the structures before and after it. Those could stop at 0.05 eV/Å, so either may be a shelf and no true minimum.", "top_above_the_reactants_eV": {"rev-vdW-DF2": 0.99, "r²SCAN+rVV10": 0.99, "optB88-vdW": 1.03, "RPBE": 1.1, "range": "0.11 eV, 11% of their mean size (0.04 eV without RPBE)"}, "reaction_energy_eV": {"rev-vdW-DF2": -0.88, "r²SCAN+rVV10": -1.07, "optB88-vdW": -0.9, "RPBE": -0.91, "range": "0.19 eV, 20% of their mean size (0.19 eV without RPBE)", "signs": "agree"}, "rates": {"about": "By transition-state theory, at kT/h over the highest in free energy of the top and the two sides, with no tunnelling, diffusion or count of equivalent paths. Where two fragments meet, a constant is per site, and is to be multiplied by both coverages. The adsorbate's atoms vibrate harmonically on a rigid slab, with imaginary modes and those under 50 cm⁻¹ raised to that, which understates the entropy of what is loosely bound.", "°C": [200, 300, 400], "forward": {"rev-vdW-DF2_zero_point_change_to_the_top_eV": -0.18, "rev-vdW-DF2_prefactor_over_the_top_at_300_°C_per_s": "3.2e+12", "log10_rate_constant_per_s": {"rev-vdW-DF2": [3.8, 5.4, 6.5], "r²SCAN+rVV10": [3.9, 5.5, 6.6], "optB88-vdW": [3.4, 5.1, 6.2], "RPBE": [2.7, 4.5, 5.7], "range": [1.2, 1.0, 0.9], "range_without_RPBE": [0.5, 0.4, 0.4]}}, "backward": {"rev-vdW-DF2_zero_point_change_to_the_top_eV": -0.07, "rev-vdW-DF2_prefactor_over_the_top_at_300_°C_per_s": "5.2e+12", "log10_rate_constant_per_s": {"rev-vdW-DF2": [-6.6, -3.2, -0.8], "r²SCAN+rVV10": [-8.5, -4.7, -2.1], "optB88-vdW": [-7.2, -3.7, -1.2], "RPBE": [-8.0, -4.3, -1.8], "range": [1.9, 1.5, 1.3], "range_without_RPBE": [1.9, 1.5, 1.3]}}}, "in_rev-vdW-DF2": {"apart": {"COH*": "C to 3 Co", "CO*": "C to 3 Co", "H*": "H to 3 Co"}, "along_the_path": {"before": {"eV_against_the_top_on_the_structures_mesh": -0.98, "parting_O2–H3_Å": 0.98, "bonded": "C to 3 Co"}, "top": {"eV_against_the_top_on_the_structures_mesh": 0.0, "parting_O2–H3_Å": 1.31, "bonded": "C to 3 Co; H to 1 Co"}, "after": {"eV_against_the_top_on_the_structures_mesh": -1.81, "parting_O2–H3_Å": 3.06, "bonded": "C to 3 Co; H to 3 Co"}}, "at_the_top": {"bonds_to_the_slab_Å": {"C1–Co(s)": [1.85, 1.88, 1.96], "H3–Co(s)": [1.8]}, "own_bonds_Å": {"C1–O2": 1.28}, "bader_charge_e": -0.5, "bader_charges_e": {"C1": 0.28, "O2": -0.99, "H3": 0.21}, "work_function_eV": {"clean": 5.21, "with_it": 5.34}, "d_band_centre_of_the_bonded_atoms_when_clean_eV": -1.39, "moment_of_the_cell_μB": {"clean": 106.89, "with_it": 105.11}, "largest_move_of_a_slab_atom_Å": 0.1, "wavenumbers_cm-1": "1530i 123 175 277 322 432 485 1226 1387", "structure_Å": "C1 0.00 0.00 1.24; O2 -0.56 -0.59 2.24; H3 -1.17 -1.54 1.59; Co(s) 1.25 -0.73 0.04; Co(s) -0.02 1.45 0.09; Co(s) -1.31 -0.74 -0.01"}}, "run_times": ["a search for a fragment's poses with the learned potential PET-MAD (67 atoms): 146 s on 16 vCPUs (AMD EPYC).", "a search for a step's saddles with the learned potential PET-MAD (67 atoms): 979 s on 16 vCPUs (Intel Xeon).", "rev-vdW-DF2 search for a saddle and its ends in our DFT code, with the learned potential PET-MAD choosing the steps, 2 runs (67 atoms): 748 to 1,518 s each on 16 vCPUs (AMD EPYC, Intel Xeon).", "rev-vdW-DF2 relaxation of a slab in our DFT code (64 atoms): 82 s on 16 vCPUs (Intel Xeon).", "rev-vdW-DF2 single point on a slab in our DFT code, with a search for lower electronic states, 3 runs (64 to 67 atoms): 138 to 521 s each on 16 vCPUs (Intel Xeon).", "r²SCAN+rVV10 single point on a slab in our DFT code, with a search for lower electronic states, 2 runs (64 to 67 atoms): 241 to 266 s each on 16 vCPUs (AMD EPYC).", "optB88-vdW single point on a slab in our DFT code, with a search for lower electronic states, 2 runs (64 to 67 atoms): 137 to 277 s each on 16 vCPUs (AMD EPYC, Intel Xeon).", "RPBE single point on a slab in our DFT code, with a search for lower electronic states, 2 runs (64 to 67 atoms): 124 to 423 s each on 16 vCPUs (AMD EPYC, Intel Xeon).", "searches for saddles and their ends with a learned potential, and not DFT (67 atoms): 12 s on one shared H100.", "rev-vdW-DF2 force constants of an adsorbate by finite differences in our DFT code (67 atoms): 750 s on 16 vCPUs (Intel Xeon)."]}